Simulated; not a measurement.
{"formula": "Sm2O2(CN2)", "space_group": "P-3m1", "property": "point defect", "of": {"defect": "S on N's site"}, "method": {"name": "HSE06 supercell at one k-point, with the atoms held where r²SCAN left them after a search in PBEsol, and corrected for its size", "program": "VASP 6.6.1, with our DFT code for the band gap and the permittivities, and pydefect 0.10.1 for the correction"}, "notes": ["Charges from +1 to −3 were calculated, in a supercell of 63 atoms whose images lie 10.6 Å apart. There, at one mean-value k-point, away from Γ, VASP relaxed 19 defect structures with PBEsol, and then, with r²SCAN, the best at each charge that the defect held. A relaxation stops, often at its first step in the second functional, once it is predicted to gain under 4 meV more in the first or 8 meV in the second, and that gain is counted. One that runs out of steps may have up to 50 meV left. The size correction (after Kumagai and Oba) uses a static permittivity of 10.5 to 12.1 by axis.", "Only the nearest neighbours are listed, so longer bonds may be left out.", "The remaining notes are on the crystal's structure and ground state.", "Sm is calculated as trivalent, with its 4f electrons held in the core, so their moment and levels are left out. Its PAW file is pslibrary's, regenerated with an added f projector that was set by agreement with VASP.", "Sm's empty 4f level may really lie below the conduction band, and narrow the gap.", "The gap in r²SCAN is usually too narrow, unless a real 4f level lies inside it."], "caution": "Some of these results are doubtful; see the notes after them.", "structure": {"cell": {"a": 3.828, "c": 8.269}, "sites": [["Sm", "2d", "1/3", "2/3", 0.3207], ["C", "1a", 0, 0, 0], ["O", "2d", "1/3", "2/3", 0.6031], ["N", "2c", 0, 0, 0.1485]], "relaxed_in": "r²SCAN", "starting_structure": "a calculated one from the Materials Project"}, "values": {"host_band_gap_eV": 5.05, "stable_charges": [1, 0, -1], "further_charges_may_be_stable": true, "transition_levels": [{"charges": "+1/0", "above_valence_band_eV": 2.99, "below_conduction_band_eV": 2.06}, {"charges": "0/-1", "above_valence_band_eV": 3.05, "below_conduction_band_eV": 2.0}]}, "ground_state": {"method": "r²SCAN", "program": "our DFT code", "energy_above_hull_meV_per_atom": 0, "magnetic_order_without_4f_moments": "none"}, "notes_on_the_results": {"notes": ["VASP then ran HSE06 on five of the defect's structures and on the perfect cell, with the atoms held. Those are the states that were stable in r²SCAN or might become so, and the hybrid hasn't tested any other charge. The valence-band top is the perfect cell's highest level, moved by r²SCAN's step from its k-point to the true top, and the gap of 5.0 eV is HSE06's by our DFT code. The 4f electrons of Sm are held in the core, so any band edge, level or trapping that they would bring is left out.", "A charge of −2 isn't counted, since in r²SCAN the last carrier at −2 lies on the host, and is repelled by the defect.", "As the Fermi level rises through the gap, the defect's charge seems to go from +1 to 0, then −1, then −2. (+1/0) lies 2.99 eV above the valence-band top and 2.06 eV below the conduction-band bottom. (0/−1) lies 3.05 eV above the valence-band top and 2.00 eV below the conduction-band bottom. (−1/−2) isn't settled, and came out 4.98 eV above the valence-band top and 0.07 eV below the conduction-band bottom.", "Counting from the valence-band top, the study from r²SCAN's energies, in the same gap, has (+1/0) at 2.92 eV; (0/−1) at 2.96 eV; (−1/−2) at 5.04 eV. Not all of that study's levels are settled.", "At a charge of +1, it has 1 C at 1.57 Å, where N had 1 C at 1.23 Å. At a charge of 0, with one unpaired electron and 84% of the atoms' spin on one N, one C and one S, it has 1 C at 1.69 Å, where N had 1 C at 1.23 Å, and one C atom has moved 0.8 Å away from the defect's site. At a charge of −1, it has 1 C at 1.83 Å, where N had 1 C at 1.23 Å, and one C atom has moved 1.0 Å away from the defect's site. At a charge of −2, with one unpaired electron and 65% of the atoms' spin on six Sm, it has 1 C at 1.83 Å, where N had 1 C at 1.23 Å, and one C atom has moved 1.0 Å away from the defect's site.", "At a charge of +1, HSE06 leaves a force of 0.8 eV/Å, net of any in the perfect cell, on an atom, so that state might gain up to some tenths of an eV by relaxing.", "That near the conduction-band bottom, and at so high a charge, (−1/−2) may not lie in the gap at all, given the error of the correction for the cell's size.", "The charge 0 is stable by only 0.03 eV, which is within this method's error, so it may not be stable at all. HSE06 often makes so wide a gap too narrow, by a few tenths of an eV or, in the widest, by over 2 eV, so levels may lie further from one edge or both than is given, and one just inside the true gap may be missed."], "on_the_method": {"known_error": "Twenty donors' levels were 0.13 eV from measured ones on average, but the eight deeper than 0.1 eV were 0.3 off and the worst 1.2."}}, "run_times": {"this_property": ["Our DFT code, r²SCAN single point (7 atoms, 108 k-points): 4 s on 4 vCPUs (Intel Xeon).", "Our DFT code, HSE06 single point with band energies (7 atoms, 75 k-points, bands at 2 k-points): 15 s on 16 vCPUs (Intel Xeon).", "Our DFT code, r²SCAN single point with band energies (7 atoms, 243 k-points, bands at 4 k-points): 6 s on 4 vCPUs (Intel Xeon).", "Our DFT code, r²SCAN DFPT Γ-point phonons, permittivity and Born charges with their ground state (7 atoms, 108 k-points, 144-point k-mesh for the field's response in a reduced basis, 400-point k-mesh for the sum of the electric susceptibility): 2.1 min on 4 vCPUs (AMD EPYC).", "pydefect, finite-size charge corrections, 27 runs: 2 to 3 s each on 4 vCPUs, summing to 62 s.", "Its runs, timed or not, include those on the perfect crystal, and the semilocal search for the defect's structures."]}}